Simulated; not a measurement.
{"molecule": "MoCl4(NCMe)", "what": "The cross section and rate for the ionisation of (acetonitrile)tetrachloromolybdenum by electrons, with its polarisability, in the gas", "formula": "C2H3Cl4MoN", "ligands": {"NCMe": "acetonitrile"}, "about": "Each species is calculated as one molecule in vacuum, in its lowest form found. Molecules are chosen to fill series, and some have never been made.", "series": ["The ions of MCl4(NCMe), in the gas", "The ions of MoClₙ(NCMe), in the gas", "The ions of MoCl4(NCMe)ₙ, in the gas"], "method": {"structure": "The lowest form found of the neutral, a triplet, from starts that the learned potential OrbMol-v2 proposed. It was relaxed in ωB97X-D3(BJ), in PySCF.", "cross_section": "The binary-encounter-Bethe (BEB) model of Kim and Rudd (Phys. Rev. A 50, 3954), a formula with no fitted constant, on the binding and kinetic energies of Hartree–Fock orbitals from PySCF 2.15.1. Those are in def2-TZVP. The level with the largest share (76%) of the orbital that ωB97X-D3(BJ)'s ion lacks is moved to ωB97M-V's vertical ionisation energy, as is any that lies above that, and the others keep Hartree–Fock's energies, which are often too deep. The rates depend strongly on those levels, so they're rougher than the peak. It's the total over all the ions that a collision gives, but leaves out excitation followed by autoionisation. Orbitals of like energies are listed together. Atoms beyond Ne have that basis uncontracted, and SBKJC core potentials, after Huo and Kim (Chem. Phys. Lett. 319, 576). Ionisation from those cores is left out.", "on_G₀W₀'s_levels": "The same sum, on ωB97X-D3(BJ)'s orbitals in that basis, with their binding energies from PySCF's G₀W₀ (density-fitted, by analytic continuation), and with no level moved. Each estimates a band of the photoelectron spectrum, without spin–orbit coupling, though beyond about 20 eV a real band often breaks up into satellites. Levels that DFT puts deeper than 40 eV only keep DFT's energies, and are marked so. A level's make-up is Löwdin's, in the free atoms' orbitals. Each spin has levels of its own, which only roughly stand for the ion's multiplets.", "dipole_and_polarisability": "ωB97M-V without its VV10 term, in PySCF, with all electrons in x2c-TZVPPall and diffuse functions. The polarisability is the electronic part alone, from the dipole in small static fields."}, "checks_against_measurements": ["On 1 measured peak cross section of a transition metal's compound, BEB on Hartree–Fock's levels is off by 0.30 Å² (2.0%), but that is too few to judge. BEB on G₀W₀'s levels is off by 9.7%.", "The rates, and the cross sections away from the peak, aren't checked.", "On 23 measured first photoelectron bands of transition metals' compounds (mostly closed shells), G₀W₀ is off by a mean of 0.25 eV (2.6%) and at most 0.7 eV, which passes the limit of 5% that was set beforehand. Their deeper levels aren't checked.", "On 16 measured polarisabilities (of hydrides, halides, three metallocenes and OsO4), ωB97M-V is off by a mean of 0.31 Å³ (3.6%), which passes the limit of 6% that was set beforehand, as do its trends. It had no case like this one, so this counts as unchecked."], "vertical_ionisation_energy_eV": {"ωB97M-V": 8.37, "PBE0-D3(BJ)": 8.16, "r²SCAN-D4": 7.88, "B2GP-PLYP-D3(BJ)": 7.94}, "Hartree–Fock_orbitals_[binding_eV,kinetic_eV,electrons]": [[10.8, 39.3, 2, "moved to the ionisation energy"], [11.3, 24.4, 2], [11.8, 26.9, 2], [12.3, 23.6, 2], [12.3, 27.3, 2], [13.0, 24.6, 4], [13.2, 22.5, 2], [13.5, 25.5, 2], [14.2, 34.4, 2], [14.3, 27.7, 2], [14.7, 25.8, 2], [14.8, 33.6, 2], [15.3, 35.7, 2], [16.3, 38.9, 2], [18.5, 27.3, 4], [19.0, 44.6, 2], [20.9, 44.7, 2], [28.2, 15.8, 2], [29.2, 16.1, 6], [29.8, 37.8, 2], [35.7, 61.1, 2], [51.1, 50.6, 1], [52.1, 50.5, 2], [55.8, 50.3, 3], [83.8, 33.3, 1], [86.8, 32.9, 1], [308.8, 435.8, 4], [425.8, 601.9, 2]], "BEB_cross_section_Å²": {"10 eV": 0.292, "12 eV": 0.747, "15 eV": 3.02, "20 eV": 8.18, "30 eV": 15.4, "50 eV": 21.3, "70 eV": 22.5, "100 eV": 21.9, "200 eV": 17.3, "500 eV": 10.1, "1000 eV": 6.1}, "its_peak": {"eV": 74, "Å²": 22.5}, "BEB_rate_coefficient_for_Maxwellian_electrons_m³_per_s": {"kT = 2 eV": {"value": 5.6e-16, "with_the_methods'_highest_and_lowest_ionisation_energies": [5.6e-16, 6.8e-16]}, "kT = 3 eV": {"value": 4.4e-15, "with_the_methods'_highest_and_lowest_ionisation_energies": [4.4e-15, 4.9e-15]}, "kT = 5 eV": {"value": 2.9e-14, "with_the_methods'_highest_and_lowest_ionisation_energies": [2.9e-14, 3.1e-14]}, "kT = 10 eV": {"value": 1.5e-13, "with_the_methods'_highest_and_lowest_ionisation_energies": [1.5e-13, 1.6e-13]}}, "on_G₀W₀'s_levels": {"G₀W₀_levels_[binding_eV,kinetic_eV,electrons,make-up]": [[8.5, 48.1, 2, "49% Mo 4d, 48% Cl 3p"], [10.4, 24.9, 2, "98% Cl 3p"], [10.8, 25.6, 2, "97% Cl 3p"], [11.1, 28.1, 1, "92% Cl 3p"], [11.4, 23.9, 2, "100% Cl 3p"], [11.4, 28.8, 1, "91% Cl 3p"], [11.9, 25.0, 4, "91% Cl 3p"], [12.2, 24.9, 3, "83% Cl 3p"], [12.4, 26.0, 1, "88% Cl 3p"], [12.7, 33.4, 2, "45% Cl 3p, 25% Mo 4d"], [13.1, 28.9, 2, "70% Cl 3p, 25% Mo 4d"], [13.4, 26.6, 2, "80% Cl 3p"], [13.4, 30.6, 2, "64% Cl 3p, 31% Mo 4d"], [14.3, 35.7, 4, "40% N 2p, 26% C 2p"], [16.6, 46.7, 2, "46% N 2p, 21% C 2p"], [17.4, 28.0, 4, "62% C 2p, 24% H 1s"], [18.8, 43.1, 2, "42% C 2p"], [23.7, 16.0, 2, "91% Cl 3s"], [24.5, 16.2, 6, "90% Cl 3s"], [26.3, 39.2, 2, "46% C 2s, 24% C 2p"], [30.5, 62.1, 2, "43% N 2s, 29% C 2s"], [46.7, 50.3, 3, "98% Mo 4p", "DFT's"], [48.3, 50.2, 3, "98% Mo 4p", "DFT's"], [74.7, 33.3, 2, "98% Mo 4s", "DFT's"], [282.4, 435.3, 4, "99% C 1s", "DFT's"], [394.2, 601.2, 2, "99% N 1s", "DFT's"]], "BEB_cross_section_Å²": {"10 eV": 0.226, "12 eV": 1.07, "15 eV": 4.6, "20 eV": 10.7, "30 eV": 18.8, "50 eV": 25.0, "70 eV": 26.1, "100 eV": 25.1, "200 eV": 19.5, "500 eV": 11.3, "1000 eV": 6.8}, "its_peak": {"eV": 70, "Å²": 26.1}, "BEB_rate_coefficient_for_Maxwellian_electrons_m³_per_s": {"kT = 2 eV": 7.5e-16, "kT = 3 eV": 6e-15, "kT = 5 eV": 3.8e-14, "kT = 10 eV": 1.9e-13}, "agreement": "Its first level, at 8.50 eV, is 1% above ωB97M-V's vertical ionisation energy without its spin–orbit shift. Its peak is 16% above that on Hartree–Fock's levels, and its rate at kT = 3 eV is 35% above theirs."}, "in_ωB97M-V": {"dipole_moment_D": 9.4, "mean_polarisability_Å³": 20.0}, "atoms_in_ωB97X-D3(BJ)_Å": "Mo 0.000 0.000 0.000; Cl -1.919 0.762 -0.890; Cl 1.935 0.400 -1.072; Cl 0.054 -0.519 2.186; Cl -0.238 -2.139 -0.737; C 0.490 4.530 1.551; C 0.343 3.160 1.085; N 0.228 2.085 0.719; H 1.361 4.982 1.074; H -0.404 5.098 1.291; H 0.623 4.533 2.633", "run_times": ["ωB97X-D3(BJ) relaxations of a neutral species, with its vibrations, and its single points in four functionals and with spin–orbit coupling, and its ions at that structure, its Hartree–Fock orbitals and its dipole in small fields, in PySCF (11 atoms): 3,141 s on 8 vCPUs (AMD EPYC).", "ωB97X-D3(BJ) single points of a neutral and its cation, with the neutral's Hartree–Fock orbitals and G0W0 levels, in PySCF (11 atoms): 327 s on 8 vCPUs (Intel Xeon)."]}